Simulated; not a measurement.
{"formula": "LaNiO3", "space_group": "I4/mcm", "property": "plasma frequency and Fermi velocity", "method": {"name": "r²SCAN+U (U = 2.4 eV on Ni)", "program": "The DFT code and BoltzTraP2 26.3.1", "known_error": "In our tests on 28 metals, its plasma frequencies missed the measured ones by 13% in the median and were mostly too high, most of all in the magnets Fe and FeSn, at 1.7 and 2.6 times the measured."}, "notes": ["BoltzTraP2 interpolated the bands from 1963 irreducible k-points. The sums over the Fermi surface are at 300 K, without spin–orbit coupling. The plasma frequency is Drude's, unscreened. All electrons are taken to have one mean free path λ, which isn't calculated. Correlations that make electrons heavier are left out.", "These figures depend on the U, and this method can leave a real Mott insulator metallic.", "These are the figures of the magnetic order that is given, and can change much with that order.", "The remaining notes are on the crystal's structure and ground state.", "r²SCAN+U can choose the wrong magnetic order, or give one to a crystal that really has none."], "caution": "The crystal's structure or ground state is in some doubt; see the notes after the results.", "values": {"plasma_frequency_eV": 2.95, "rms_fermi_velocity_1e5_m_per_s": 5.7, "resistivity_times_mean_free_path_1e-16_ohm_m2": 33.7, "lowest_plasma_frequency_eV": 2.83, "highest_plasma_frequency_eV": 3.18, "resistivity_times_mean_free_path_along_best_axis_1e-16_ohm_m2": 28.9, "resistivity_times_mean_free_path_along_worst_axis_1e-16_ohm_m2": 36.7, "spin_polarisation_of_current_percent": 100}, "structure": {"cell": {"a": 5.402, "c": 7.774}, "sites": [["La", "4b", 0, 0.5, 0.25], ["Ni", "4c", 0, 0, 0], ["O", "4a", 0, 0, 0.25], ["O", "8h", 0.2069, 0.7069, 0]], "relaxed_in": "r²SCAN+U (U = 2.4 eV on Ni)", "starting_structure": "a calculated one from the Open Quantum Materials Database"}, "ground_state": {"method": "r²SCAN+U", "program": "dft", "energy_above_hull_meV_per_atom": 0, "magnetic_order": "ferromagnetic"}, "notes_on_the_results": {"notes": ["The plasma frequency is 2.83 eV in the ab plane and 3.18 along c, with a root mean square of 2.95.", "The resistivity times λ is 36.7 × 10⁻¹⁶ Ω m² in the ab plane and 28.9 along c, with a harmonic mean of 33.7.", "The mean plasma frequency is 2.95 eV for the majority spin and 0.00 eV for the minority spin, which add in squares. In these sums the two spins have 0.12 and 0.00 states per eV and atom. With one relaxation time, the current's spin polarisation is 100%, in favour of the majority spin.", "The remaining notes are on the crystal's structure and ground state.", "The crystal's relaxation began in space group Fmmm with 10 atoms in the primitive cell, and ended within 0.03 Å of the higher symmetry of space group I4/mcm.", "The crystal comes out as a metal with its U, which suits insulators: a U favours moments, and an order of charges or orbitals that would open a gap can be missed."]}, "run_times": {"this_property": ["r²SCAN+U single point with band energies, 9 runs (10 atoms, 9×9×9 k-mesh, spin-polarised): from 20 s (bands at 320 k-points) to 44 s (bands at 654 k-points) on 16 vCPUs (Intel Xeon), summing to 4.6 min.", "BoltzTraP2, band interpolation and Boltzmann transport, 4 runs (10 atoms, 4 bands): from 8 s (280 irreducible k-points) to 26 s (1,963 irreducible k-points) on 4 vCPUs (Intel Xeon), summing to 56 s.", "Together these used 78 vCPU-minutes."]}}